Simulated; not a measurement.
{"formula": "Fr2NaInBi2", "space_group": "Ibam", "property": "electric field gradients and quadrupole couplings", "method": {"name": "r²SCAN+rVV10", "program": "dft", "known_error": "In our tests on 74 crystals, 83 quadrupole couplings of various elements lay typically 10% from the measured ones, and within 25% four times in five, though small ones can be far off."}, "notes": ["The gradients are for atoms at rest. Vzz is the tensor's principal value of largest size. A coupling is the size of eQVzz/h, for the isotope's tabulated quadrupole moment Q (Stone, IAEA, INDC(NDS)-0833, 2021, and for Bi arXiv:2503.19488). The gradients are calculated with harder PAW data than usual, which can change the gradients at elements other than Bi by about a tenth.", "Spin–orbit coupling is left out, which can move the gradients at and beside In and Bi. In our tests it moved some heavy elements' by next to nothing, and Bi's in Bi₂Se₃ by over half.", "The remaining notes are on the crystal's structure and ground state.", "Nearly all the compounds of Fr from which the hull is built are copies of like elements' compounds, so a missing competing phase is likelier than usual.", "Without spin–orbit coupling, the gap in r²SCAN+rVV10 of a compound of Pb, Bi or Po can be far wider than the real one, as it is in PbTe and Bi₂Te₃.", "With spin–orbit coupling a gap in r²SCAN+rVV10 is usually too narrow, so it needn't be nearer the real one than the gap without."], "values": {"sites": {"Fr": {"Vzz_1e21_V_per_m2": -7.82, "asymmetry": 0.24}, "Na": {"Vzz_1e21_V_per_m2": 0.69, "asymmetry": 0.22, "isotope": "23Na", "quadrupole_coupling_size_MHz": 1.73, "highest_NQR_line_MHz": 0.873}, "In": {"Vzz_1e21_V_per_m2": 2.08, "asymmetry": 0.04, "isotope": "115In", "quadrupole_coupling_size_MHz": 38.8, "highest_NQR_line_MHz": 6.47}, "Bi": {"Vzz_1e21_V_per_m2": -50.1, "asymmetry": 0.0, "Vzz_axis": "at 87° to its shortest bond (to In)", "isotope": "209Bi", "quadrupole_coupling_size_MHz": 511, "highest_NQR_line_MHz": 85.2}}}, "structure": {"cell": {"a": 7.53, "b": 17.727, "c": 7.481}, "sites": [["Fr", "8j", 0.2342, 0.1721, 0], ["Na", "4a", 0, 0, 0.25], ["In", "4b", 0.5, 0, 0.25], ["Bi", "8j", 0.22, 0.4063, 0]], "relaxed_in": "r²SCAN+rVV10", "starting_structure": "a guess, made by putting other elements into another crystal's structure, with its cell estimated from like compounds, by learned potentials and a fit to DFT's volumes"}, "ground_state": {"method": "r²SCAN+rVV10", "program": "dft", "energy_above_hull_meV_per_atom": 0, "magnetic_order": "none"}, "notes_on_the_results": {"notes": ["Among the atoms of Bi, Vzz lies along 2 different directions.", "By Löwdin's projections, Bi's p orbital along the axis of Vzz holds 1.62 electrons, and the two across it 1.26 each on average. These counts move charge from anions to cations, so they compare only between sites with like neighbours, and to about 0.03 electron. In our tests such counts followed large changes of a gradient, but not always those of about 10%."]}, "run_times": {"this_property": ["r²SCAN+rVV10 single point with electric field gradients (12 atoms, 75 k-points, 800 eV cutoff): 2.8 min on 4 vCPUs (Intel Xeon).", "r²SCAN+rVV10 single point (12 atoms, 75 k-points): 56 s on 4 vCPUs (Intel Xeon).", "Together these used 15 vCPU-minutes."]}}